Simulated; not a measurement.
{"formula": "Mg2As2O7", "space_group": "C2/m", "property": "Seebeck coefficient against doping and temperature", "of": {"carriers": "holes"}, "method": {"name": "Boltzmann equation at a constant relaxation time, on HSE06's bands with spin–orbit coupling, as our own script fitted them to its levels and r²SCAN's", "program": "The DFT code and BoltzTraP2 26.3.1"}, "notes": ["BoltzTraP2 interpolated the bands from 209 k-points that symmetry leaves distinct, and misses further points near the edges by about 1 meV.", "Each mass is that of one parabolic band with as many holes and the same conductivity or Seebeck coefficient.", "The values without an axis are for grains of all orientations side by side. In so low a symmetry the axes are the conductivity's principal ones, which are found anew at each doping and temperature.", "While one sign of carrier conducts, the coefficient depends on how the relaxation time changes with energy, and not on its length. The second set of values has scattering in proportion to the density of states, which in doped crystals missed measurements by more, nearly always falling short, and sometimes had the wrong sign.", "Doping only moves the Fermi level in the static crystal's bands, which is crude at 10²¹ per cm³. Phonon drag and polarons are left out, and whether the crystal can be so doped or so heated isn't calculated.", "The remaining notes are on the crystal's structure and ground state.", "The gap in r²SCAN is typically 20 to 30% too narrow, by our tests."], "caution": "Some of these results are doubtful; see the notes after them.", "structure": {"cell": {"a": 6.564, "b": 8.528, "c": 4.773, "beta": 103.41}, "sites": [["Mg", "4g", 0, 0.3109, 0], ["As", "4i", 0.2344, 0, 0.4014], ["O", "2c", 0, 0, 0.5], ["O", "4i", 0.4025, 0, 0.7255], ["O", "8j", 0.2338, 0.1639, 0.2093]], "relaxed_in": "r²SCAN", "starting_structure": "a measured one from the Crystallography Open Database"}, "values": {"net_doping_per_cm3": [1e+18, 1e+19, 1e+20, 1e+21], "seebeck_coefficient_microvolt_per_K": {"300 K": [626, 430, 245, 112], "600 K": [756, 558, 362, 183], "900 K": [818, 620, 422, 231]}, "seebeck_coefficient_with_scattering_by_density_of_states_microvolt_per_K": {"300 K": [529, 332, 146, 27], "600 K": [652, 454, 259, 87], "900 K": [726, 528, 331, 144]}, "seebeck_coefficient_by_axis_microvolt_per_K": {"best conducting": {"300 K": [608, 411, 225, 91], "600 K": [732, 534, 338, 161], "900 K": [798, 600, 403, 214]}, "second": {"300 K": [645, 448, 264, 148], "600 K": [797, 599, 402, 210], "900 K": [839, 641, 443, 246]}, "third": {"300 K": [688, 491, 306, 125], "600 K": [775, 577, 381, 198], "900 K": [837, 639, 442, 249]}}, "conductivity_over_relaxation_time_1e18_per_ohm_m_s": {"300 K": [0.014, 0.14, 1.4, 10], "600 K": [0.009, 0.09, 0.88, 7.5], "900 K": [0.0061, 0.061, 0.6, 5.4]}, "conductivity_over_relaxation_time_by_axis_1e18_per_ohm_m_s": {"best conducting": {"300 K": [0.029, 0.29, 2.7, 17], "600 K": [0.015, 0.15, 1.5, 11], "900 K": [0.0092, 0.092, 0.9, 7.9]}, "second": {"300 K": [0.0075, 0.075, 0.73, 7.7], "600 K": [0.0064, 0.064, 0.64, 6.2], "900 K": [0.005, 0.05, 0.5, 4.7]}, "third": {"300 K": [0.0065, 0.065, 0.67, 6.3], "600 K": [0.0055, 0.055, 0.54, 4.9], "900 K": [0.0041, 0.041, 0.4, 3.8]}}, "fermi_level_below_the_valence_band_top_eV": {"300 K": [-0.12, -0.06, 0.01, 0.1], "600 K": [-0.32, -0.2, -0.08, 0.05], "900 K": [-0.56, -0.38, -0.2, -0.01]}, "conductivity_mass_in_electron_masses": {"300 K": [2.0, 2.0, 2.1, 2.8], "600 K": [3.1, 3.1, 3.2, 3.8], "900 K": [4.6, 4.6, 4.7, 5.2]}, "seebeck_mass_in_electron_masses": {"300 K": [2.8, 2.8, 3.0, 4.1], "600 K": [3.8, 3.8, 3.9, 4.1], "900 K": [4.1, 4.1, 4.1, 4.2]}, "highest_power_factor_over_relaxation_time_1e10_W_per_m_K2_s": {"300 K": 13, "600 K": 25, "900 K": 29}, "doping_at_that_power_factor_per_cm3": {"300 K": 9e+20, "600 K": 1e+21, "900 K": 1e+21}, "seebeck_coefficient_at_that_power_factor_microvolt_per_K": {"300 K": 120, "600 K": 183, "900 K": 231}, "gap_of_these_bands_eV": 5.52}, "ground_state": {"method": "r²SCAN", "program": "dft", "energy_above_hull_meV_per_atom": 0, "magnetic_order": "none"}, "notes_on_the_results": {"notes": ["The bands are r²SCAN's, corrected by a fit to HSE06's own levels at 50 k-points. Near the edges the fit misses a point that is left out of it by about 2 meV, on average.", "The bands have a gap of 5.52 eV, against a gap of 4.31 eV in r²SCAN with spin–orbit coupling.", "Within 0.3 eV of their top, the valence bands have maxima at Γ (one valley), at the zone-boundary point k = (0, 0, 0.5) (one valley, 0.06 eV lower), at a point near k = (0.03, 0, 0.31) (2 valleys, 0.22 eV lower) and at a point near k = (0.06, 1, −0.35) (2 valleys, 0.29 eV lower). Here k is in the reciprocal axes of the conventional cell. Valleys with a barrier of under 15 meV between them count as one.", "The highest power factor is sought among the dopings of 10¹⁷ to 10²¹ per cm³ that give the coefficient the carriers' own sign, and leave the Fermi level within 0.5 eV of the gap. At 600 and 900 K it is still rising at one of those limits."], "on_the_method": {"known_error": "In our only tests with gaps over 1 eV in r²SCAN, on three oxides and TiCoSb, whose gaps reach 2.2 eV, it fell short of all 14 measured coefficients, typically by a third."}}, "run_times": {"this_property": ["r²SCAN+SOC single point with band energies, 4 runs (11 atoms, 80 k-points): from 7 s (bands at 14 k-points) to 17 s (bands at 88 k-points) on 16 vCPUs (AMD EPYC), summing to 50 s.", "Gaussian-process model of a hybrid's correction to the bands, 3 runs: 2 s each on 4 vCPUs (AMD EPYC), summing to 6 s.", "HSE06+SOC single point with band energies, 2 runs (11 atoms, 36 k-points, light settings): 59 s (bands at 16 k-points) and 64 s (bands at 20 k-points) on 16 vCPUs (AMD EPYC).", "BoltzTraP2, band interpolation and Boltzmann transport (11 atoms, 8 bands, 209 irreducible k-points): 6 s on 4 vCPUs (AMD EPYC).", "BoltzTraP2, band interpolation and search for valleys (11 atoms, 8 bands, 209 irreducible k-points): 4 s on 4 vCPUs (AMD EPYC).", "Together these used 47 vCPU-minutes."]}}